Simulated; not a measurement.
{"formula": "CdSb2S4", "space_group": "C2/m", "property": "band gap", "method": {"name": "HSE06, without phonons or spin–orbit coupling, but for the values that name the coupling", "program": "dft", "known_error": "In our tests on 150 semiconductors to which it gave 1 to 4 eV, HSE06 missed the measured gap by 0.3 eV on average, and was up to about 1 eV too narrow in ionic ones."}, "notes": ["HSE06's band edges were sought on its k-mesh, at points where the ground state's bands lie at or near their edges, and where its own levels pointed to a narrower gap. So a place that symmetry doesn't fix is usually taken from those bands, and is only rough.", "The change that spin–orbit coupling makes to the gap is from HSE06 made self-consistent with it.", "Coordinates of k are in the reciprocal axes of the conventional cell."], "values": {"band_gap_eV": 1.9, "gap_type": "indirect", "valence_top_at": "near k = (0.61, 0, −0.56)", "conduction_bottom_at": "zone-boundary point k = (1, 0, 0)", "least_direct_gap_eV": 2.11, "least_direct_gap_at": "near k = (0.34, 0, −0.43)", "band_gap_with_spin_orbit_eV": 1.87, "least_direct_gap_with_spin_orbit_eV": 2.08}, "structure": {"cell": {"a": 12.883, "b": 3.851, "c": 7.93, "beta": 106.68}, "sites": [["Cd", "2a", 0, 0, 0], ["Sb", "4i", 0.2474, 0, 0.7591], ["S", "4i", 0.1415, 0, 0.3225], ["S", "4i", 0.3706, 0, 0.0646]], "relaxed_in": "r²SCAN+rVV10", "starting_structure": "a calculated one from the Alexandria database"}, "ground_state": {"method": "r²SCAN+rVV10", "program": "dft", "energy_above_hull_meV_per_atom": 26, "band_gap_eV": 1.43, "band_gap_with_spin_orbit_eV": 1.39, "magnetic_order": "none"}, "run_times": {"this_property": ["HSE06 single point with band energies, 2 runs (7 atoms): 9 s (25 k-points, bands at 3 k-points) and 14 s (96 k-points, bands at 7 k-points) on 16 vCPUs.", "HSE06+SOC single point with band energies (7 atoms, 25 k-points, bands at 3 k-points): 29 s on 16 vCPUs (AMD EPYC 9R45).", "Together these used 14 vCPU-minutes."]}}